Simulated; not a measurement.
{"formula": "ZrRu2Zn", "space_group": "P4/mmm", "property": "optical response and colour of a metal", "method": {"name": "r²SCAN", "program": "dft", "known_error": "In our tests on 21 metals, its reflectance near 633 nm missed the measured one by 4 percentage points in the median, but by 19 to 28 in copper, TiN and AuAl₂, and in an earlier test by 38 in VN."}, "notes": ["The spectrum is that of independent particles, without local fields or spin–orbit coupling. The free electrons' damping isn't calculated, but taken as 0.1 eV. The transitions between bands are smeared by 0.1 eV, and their lifetimes, which would smooth peaks and dips, are left out.", "A reflectance is a flat surface's at normal incidence, and the colour is that of its mirror reflection in daylight. They and ε are means over polarisations. The film is free-standing and has that mean ε, and the sunlight is AM1.5G. The sphere is far smaller than the wavelength, and a value for a range is a mean over photon energy. The dip is the lowest clear local minimum from 390 to 750 nm, and its place is only rough.", "These are the figures of the magnetic order that is given, and can change much with that order. The plasma energy and colour can be far off if the moments are false.", "The lowest plasmon is taken as the first energy at which ε₁ rises through zero with an ε₂ under 2, or under 5 if that zero is sharp. The strongest peak of energy loss can lie far higher. Over 8 eV ε₁ often grazes zero, so the plasmon can be many eV wide, and another zero could have counted. Its energy hasn't been tested against measurement."], "caution": "The crystal's structure or ground state is in some doubt; see the notes after the results.", "structure": {"cell": {"a": 4.315, "c": 3.273}, "sites": [["Zr", "1a", 0, 0, 0], ["Ru", "2e", 0, 0.5, 0.5], ["Zn", "1c", 0.5, 0.5, 0]], "relaxed_in": "r²SCAN", "starting_structure": "a calculated one from the Alexandria database"}, "values": {"unscreened_plasma_energy_of_free_electrons_eV": 5.31, "least_unscreened_plasma_energy_over_polarisations_eV": 5.13, "polarisation_of_plasmon_and_onset": "none, as they are those of the mean ε", "lowest_plasmon_eV": 14.26, "interband_onset_eV": null, "reflectance_percent": {"450 nm": 48, "550 nm": 39, "633 nm": 38, "650 nm": 40}, "permittivity_at_633_nm": {"ε1": 2.8, "ε2": 9.9}, "dip_in_reflectance": {"wavelength_nm": 590, "reflectance_percent": 34}, "interband_ε2": {"0.5 eV": 65, "0.75 eV": 49, "1 eV": 34, "1.25 eV": 23, "1.5 eV": 16, "2 eV": 9.3, "3 eV": 20, "5 eV": 14}, "colour_CIELAB": {"L*": 69, "a*": -1, "b*": -10, "C*": 10}, "sunlight_absorbed_by_an_opaque_piece_percent": 42, "daylight_through_a_10_nm_film_percent": 35, "width_of_hyperbolic_range_eV": 0.0, "absorption_of_a_small_sphere_in_water_um2_per_um3": {"400 to 700 nm": 11, "700 to 1350 nm": 7.0}, "mean_interband_ε2_from_800_to_2500_nm": 36}, "ground_state": {"method": "r²SCAN", "program": "dft", "energy_above_hull_meV_per_atom": 81, "magnetic_order": "ferromagnetic"}, "notes_on_the_results": {"notes": ["The free electrons' plasma energy is 5.31 eV (5.1 across c and 5.7 along c). The mean ε₁ first rises through zero at 1.84 eV, but with an ε₂ of 11 that is too damped to count as a plasmon. The lowest zero that is sharp, or has little loss, is the plasmon at 14.26 eV.", "Up to 8 eV, the mean ε₂ of the transitions between bands has a local peak of 30 at 3.5 eV. It is already over 1 at 0.3 eV, the lowest energy that is looked at, so no onset is given. A clear window, in which it stays under 1 just above the plasmon, is looked for only where the plasmon lies under 5 eV.", "At 633 nm, depending on the polarisation, it reflects 38% across c and 36% along c, a contrast of 2 points.", "Between 0.5 and 5 eV, a small sphere of it in water absorbs with its most prominent peak at 1.84 eV, where its cross-section for each volume is 16 μm² per μm³ and ε is 0.45 + 10i for the polarisation that absorbs most. By 5 eV that cross-section has risen further, to 38. The sphere's plasmon needs ε₁ near −3.5 and a small ε₂.", "The remaining notes are on the crystal's structure and ground state.", "DFT often gives a metal weak moments that the real one lacks, so this one's may not be real.", "The ground state leaves out spin–orbit coupling, which is strong on Ru, and can change or remove the moments, and with them the order and any gap."]}, "run_times": {"this_property": ["r²SCAN single point with independent-particle optics (4 atoms, 3,380 k-points, 1,690-point k-mesh for the optics, 64 bands, k·p interpolation between the k-points, spin-polarised): 1.9 min on 4 vCPUs (Intel Xeon)."]}}